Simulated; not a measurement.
{"formula": "SrHf4Se8", "space_group": "R-3m", "property": "Bader charges", "method": {"name": "r²SCAN+rVV10, with Bader's analysis of the density", "program": "our DFT code", "known_error": "In our tests on over 100 crystals, our DFT code's and VASP's mean charges of an element differed by 0.01 e in the median, and by about 0.3 e at most, in perchlorates, where our DFT code's match a calculation with all the electrons."}, "notes": ["Sites are numbered by element in the order of the structure's list, and are given only where an element's atoms differ by 0.05 e or more.", "A Bader charge is not an oxidation state: in a salt it's usually smaller, and in an alloy it also counts how the atoms share the space.", "Our own script averages the atoms' charges, and gives any maximum of the density on a bond between two like atoms of a non-metal or metalloid to those atoms.", "Electrons between the atoms, as in an electride, count as an atom's unless the density has a maximum there.", "The values leave out spin–orbit coupling."], "values": {"mean_charges_e": {"Sr": 1.52, "Hf": 1.98, "Se": -1.18}, "charges_of_unlike_sites_e": {"Se1": -1.11, "Se2": -1.2}, "mean_basin_volumes_Å3": {"Sr": 19.5, "Hf": 13.5, "Se": 34.4}}, "structure": {"cell": {"a": 7.487, "c": 21.819}, "sites": [["Sr", "3a", 0, 0, 0], ["Hf", "3b", 0, 0, 0.5], ["Hf", "9d", 0.5, 0, 0.5], ["Se", "6c", 0, 0, 0.2388], ["Se", "18h", 0.1635, 0.8365, 0.5729]], "relaxed_in": "r²SCAN+rVV10", "starting_structure": "a calculated one from the Alexandria database"}, "ground_state": {"method": "r²SCAN+rVV10", "program": "our DFT code", "energy_above_hull_meV_per_atom": 8, "magnetic_order": "none"}, "run_times": {"this_property": ["Our DFT code, r²SCAN+rVV10 single point with Bader charges (13 atoms, 320 k-points): 21 s on 16 vCPUs (AMD EPYC)."]}}